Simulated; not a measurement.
{"material": "amorphous Si₃₀Ge₂₀Se₃₁Te₁₉", "nominal_atomic_percent": {"Ge": 20.0, "Se": 31.0, "Si": 30.0, "Te": 19.0}, "how_its_cells_were_made": "A learned potential (a NEP) cooled 6 melts of about 100 atoms (starting temperature 1200 K) at 0.7 K/ps, under 0.3 GPa, and another, PET-MAD, annealed them. VASP, in r²SCAN+rVV10 without spin, then relaxed each glass's atoms and volume at 0 K. The melts were cooled under a load, which was chosen to bring six trial glasses near their measured densities. So fast a quench leaves more disorder than a real glass has, and the composition may really crystallise or unmix.", "cell": "Number 3 of 6. One cell's values scatter about the glass's.", "atoms_in_the_cell": {"Ge": 20, "Se": 31, "Si": 30, "Te": 19}, "structure": {"method": "A learned potential's quench, last relaxed in r²SCAN+rVV10 by our DFT code.", "cubic_cell_side_angstrom": 14.244, "positions_angstrom": {"Ge": [[0.97, 12.28, 10.52], [8.2, 10.62, 3.25], [2.81, 0.32, 7.69], [5.58, 2.81, 0.85], [4.77, 12.11, 11.92], [8.87, 0.4, 11.74], [11.04, 11.58, 5.78], [5.8, 12.66, 5.3], [4.54, 8.64, 0.1], [3.11, 9.54, 7.54], [7.07, 12.94, 11.37], [10.02, 10.32, 12.5], [4.3, 7.26, 7.2], [3.41, 2.59, 13.86], [2.78, 3.89, 11.84], [6.01, 2.73, 3.33], [10.22, 11.18, 8.81], [4.74, 10.21, 10.19], [3.87, 0.14, 5.52], [1.12, 12.78, 8.03]], "Se": [[0.31, 2.59, 4.28], [1.5, 7.36, 5.2], [13.48, 5.66, 6.68], [13.15, 7.19, 10.25], [10.67, 13.38, 3.52], [0.53, 8.74, 1.79], [2.56, 0.14, 2.23], [13.46, 9.65, 7.16], [1.6, 7.41, 12.64], [5.95, 8.17, 5.44], [11.87, 7.87, 4.32], [4.17, 4.23, 6.11], [8.24, 5.33, 5.42], [6.21, 8.13, 12.53], [12.63, 6.64, 13.93], [11.39, 4.58, 3.32], [9.59, 6.9, 11.45], [6.13, 5.03, 0.12], [12.51, 1.5, 1.24], [11.09, 4.16, 9.09], [10.36, 7.38, 7.91], [2.42, 9.66, 9.91], [10.29, 10.22, 2.09], [13.67, 0.08, 11.08], [1.88, 3.54, 1.2], [5.76, 7.99, 9.14], [9.4, 6.81, 0.78], [10.35, 2.1, 5.95], [7.26, 0.29, 6.04], [10.43, 3.66, 12.89], [3.41, 10.24, 3.62]], "Si": [[2.0, 13.55, 4.3], [2.97, 6.19, 11.27], [4.07, 3.1, 9.98], [11.78, 10.14, 3.87], [13.96, 10.57, 2.95], [2.22, 8.33, 3.27], [13.57, 7.78, 5.8], [11.27, 5.4, 7.15], [13.97, 6.15, 12.14], [2.98, 3.9, 8.09], [3.03, 13.6, 11.16], [10.82, 2.6, 2.29], [9.81, 1.24, 3.9], [8.09, 5.02, 1.31], [10.26, 4.3, 5.3], [7.1, 4.97, 3.46], [9.32, 3.17, 0.6], [5.78, 7.02, 3.55], [1.49, 11.27, 4.39], [11.08, 6.34, 9.83], [10.57, 5.91, 13.29], [4.0, 2.41, 4.63], [11.85, 13.08, 11.14], [14.2, 0.34, 4.61], [5.23, 6.72, 11.01], [4.12, 0.77, 9.65], [2.24, 2.27, 3.06], [12.8, 14.04, 2.75], [1.23, 10.77, 6.67], [7.49, 0.8, 3.85]], "Te": [[6.24, 4.37, 10.57], [7.69, 1.3, 0.16], [4.84, 11.54, 7.89], [13.72, 12.32, 1.15], [10.26, 13.87, 9.3], [1.08, 2.31, 7.99], [12.22, 10.61, 10.77], [10.47, 13.0, 13.29], [13.23, 13.92, 6.84], [0.17, 3.69, 11.92], [4.04, 11.3, 14.2], [6.8, 12.89, 2.53], [6.79, 8.73, 1.87], [6.55, 0.26, 9.32], [2.0, 0.52, 13.13], [3.58, 6.37, 2.51], [2.02, 6.13, 8.9], [8.55, 10.55, 5.8], [8.13, 10.66, 10.5]]}}, "density": {"method": "The volume that VASP's r²SCAN+rVV10 gave after the learned potential's quench.", "known_error": "It was about 4% under the measured density in 32 chalcogenide glasses and films.", "g_per_cm3": 4.12}, "thermal_conductivity": {"method": "Calculated by the harmonic theory of Allen and Feldman, in r²SCAN+rVV10 without spin, by our plane-wave PAW DFT code. That relaxed the cell's atoms again at its volume, to 0.003 eV/Å, and found its force constants by perturbation theory, at 300 eV and Γ. They were interpolated to 4×4×4 wavevectors, with the long-ranged forces of the Born charges. A mode's diffusivity sums its couplings to the others by the heat flux, and we gave that sum's delta function a Gaussian's standard deviation of 0.47 meV, which is four spacings of the lower half of the modes. The modes have Bose–Einstein statistics, and the structure is frozen at every temperature. Anharmonicity, the long free paths of sound waves, any electrons' heat and a film's interfaces are left out.", "known_error": "It usually reads low, and it failed its check on changes. For about 35 chalcogenide glasses and films at room temperature, it gave a median of about 0.75 of the measured value, and 0.6 to 1.15 for eight in ten. Most bulk selenides read about 0.7, as did Ge₂Sb₂Te₅, the best-measured film, while one laboratory's films and two Te-rich glasses mostly read high. It followed the changes among bulk Ge–Ga–Se glasses, but among like tellurides it did worse than assuming none. Other temperatures are unchecked, and many such glasses soften or crystallise below 600 K.", "at_300_k_w_per_m_k": 0.167, "along_x_y_and_z_at_300_k_w_per_m_k": [0.176, 0.154, 0.17], "by_temperature_w_per_m_k": {"100 K": 0.145, "150 K": 0.156, "200 K": 0.162, "250 K": 0.165, "300 K": 0.167, "400 K": 0.169, "500 K": 0.169, "600 K": 0.17}}, "dielectric_response": {"method": "Perturbation theory in r²SCAN+rVV10 by our DFT code, on one shifted k-point, with the ions' part from the harmonic modes at Γ. One soft mode can dominate that part in a cell.", "known_error": "These weren't checked against measurements, and defect levels in a quenched cell's gap can inflate them. In 99 chalcogenide cells the electronic constant was a median 6% above that of a method in VASP, and the static one 9%. In this cell, the program warned that the k-points may be too few for this response.", "electronic_dielectric_constant": 9.95, "static_dielectric_constant": 13.8, "mean_born_charges_e": {"Ge": 1.37, "Se": -1.57, "Si": 1.48, "Te": -1.23}}, "run_times": ["r²SCAN+rVV10 relaxation, perturbation theory with a field and Allen–Feldman sums in our DFT code (100 atoms): 775 s on 16 vCPUs (AMD EPYC)."]}